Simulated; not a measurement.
{"formula": "ZrTiIr2As2", "space_group": "Pm", "property": "band gap", "method": {"name": "HSE06, without phonons or spin–orbit coupling, but for the values that name the coupling", "program": "dft", "known_error": "In our tests on nine compounds of Pd, Pt or Ir without moments, none an oxide, fluoride or chloride, HSE06 missed the measured gap by 0.3 eV on average, either way."}, "notes": ["In our tests on eight semiconductors of Ru or Ir, HSE06's gaps were 0.3 eV wider than measured on average, and r²SCAN's were the nearer in six.", "The change that spin–orbit coupling makes to the gap is from HSE06 made self-consistent with it.", "HSE06's band edges weren't searched for again with the coupling, so its gap with that may really be narrower."], "caution": "The crystal's structure or ground state is in some doubt; see the notes after the results.", "structure": {"cell": {"a": 8.51, "b": 4.253, "c": 12.754, "beta": 109.44}, "sites": [["Zr", "1a", 0, 0, 0], ["Zr", "1a", 0.2512, 0, 0.4964], ["Zr", "1a", 0.5031, 0, 0.9989], ["Zr", "1b", 0.1236, 0.5, 0.7458], ["Ti", "1a", 0.7466, 0, 0.4942], ["Ti", "1b", 0.3778, 0.5, 0.2491], ["Ti", "1b", 0.6262, 0.5, 0.7442], ["Ti", "1b", 0.8749, 0.5, 0.2503], ["Ir", "1a", 0.1877, 0, 0.8737], ["Ir", "1a", 0.4425, 0, 0.369], ["Ir", "1a", 0.6862, 0, 0.8655], ["Ir", "1a", 0.93, 0, 0.3709], ["Ir", "1b", 0.0662, 0.5, 0.1317], ["Ir", "1b", 0.3231, 0.5, 0.6247], ["Ir", "1b", 0.568, 0.5, 0.13], ["Ir", "1b", 0.8035, 0.5, 0.616], ["As", "1a", 0.126, 0, 0.2507], ["As", "1a", 0.3786, 0, 0.7472], ["As", "1a", 0.6268, 0, 0.249], ["As", "1a", 0.8699, 0, 0.7421], ["As", "1b", 0.2525, 0.5, 0.0027], ["As", "1b", 0.5012, 0.5, 0.4933], ["As", "1b", 0.7513, 0.5, 0.9978], ["As", "1b", 0.9954, 0.5, 0.495]], "relaxed_in": "r²SCAN", "starting_structure": "a calculated one from the Open Quantum Materials Database"}, "values": {"band_gap_eV": 1.3, "gap_type": "direct", "valence_top_at": "Γ", "conduction_bottom_at": "Γ", "least_direct_gap_eV": 1.3, "band_gap_with_spin_orbit_eV": 1.15, "least_direct_gap_with_spin_orbit_eV": 1.15}, "ground_state": {"method": "r²SCAN", "program": "dft", "energy_above_hull_meV_per_atom": 11, "band_gap_eV": 0.89, "band_gap_with_spin_orbit_eV": 0.73, "magnetic_order": "none"}, "notes_on_the_results": {"notes": ["The remaining notes are on the crystal's structure and ground state.", "The ground state's band edges weren't searched for again with spin–orbit coupling, so its gap with that may be too wide."]}, "run_times": {"this_property": ["HSE06 single point with band energies (24 atoms, 50 k-points, bands at 4 k-points): 70 s on 32 vCPUs (AMD EPYC).", "HSE06 single point (24 atoms, 12 k-points): 25 s on 16 vCPUs (AMD EPYC).", "HSE06+SOC single point (24 atoms, 12 k-points): 2.7 min on 32 vCPUs (AMD EPYC).", "Together these used 2.2 vCPU-hours."]}}